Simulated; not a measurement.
{"formula": "SrCaYRuO6", "space_group": "Pc", "property": "band gap", "method": {"name": "HSE06, without phonons or spin–orbit coupling", "program": "dft", "known_error": "In our one test on a magnet of a 4d or 5d metal HSE06's gap was about 2 eV wider than the measured one, and in 44 magnetic insulators of 3d metals it missed by 0.7 eV on average."}, "notes": ["Whether the gap is direct is judged in the zone of the magnetic cell, which is twice as large as the crystal's primitive cell and folds its bands.", "Excitations within a partly filled d shell can absorb light far below this gap.", "The remaining notes are on the crystal's structure and ground state.", "r²SCAN can choose the wrong magnetic order, or give one to a crystal that really has none."], "caution": "The crystal's structure or ground state is in some doubt; see the notes after the results.", "values": {"band_gap_eV": 2.81, "gap_type": "indirect, but nearly direct", "least_direct_gap_eV": 2.82}, "structure": {"cell": {"a": 5.656, "b": 5.798, "c": 9.804, "beta": 124.66}, "sites": [["Sr", "2a", 0, 0.21, 0], ["Ca", "2a", 0.4732, 0.3051, 0.5002], ["Y", "2a", 0.7402, 0.2457, 0.2508], ["Ru", "2a", 0.2392, 0.251, 0.7491], ["O", "2a", 0.014, 0.4519, 0.7938], ["O", "2a", 0.1139, 0.031, 0.3035], ["O", "2a", 0.3864, 0.4794, 0.1994], ["O", "2a", 0.4707, 0.0652, 0.6989], ["O", "2a", 0.5531, 0.2866, 0.9822], ["O", "2a", 0.9033, 0.2246, 0.5179]], "relaxed_in": "r²SCAN", "starting_structure": "a calculated one from the Materials Project"}, "ground_state": {"method": "r²SCAN", "program": "dft", "energy_above_hull_meV_per_atom": 17, "band_gap_eV": 1.51, "magnetic_order": "antiferromagnetic"}, "notes_on_the_results": {"notes": ["The remaining notes are on the crystal's structure and ground state.", "In rougher runs, whose k-points may differ, another magnetic order has nearly the lowest one's energy, and a gap in r²SCAN that is about 0.3 eV narrower.", "The ground state leaves out spin–orbit coupling, which is strong on Ru, and can change or remove the moments, and with them the order and any gap."]}, "run_times": {"this_property": ["HSE06 single point with band energies (40 atoms, 16 k-points, bands at 5 k-points, spin-polarised): 1.8 min on 32 vCPUs (AMD EPYC)."]}}